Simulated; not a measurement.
{"formula": "CdZnSe2", "space_group": "P-4m2", "property": "point defect", "of": {"defect": "Li on Zn's site"}, "method": {"name": "r²SCAN+rVV10 supercell at one k-point, searched from several starting structures in PBEsol, corrected for its size, and set against HSE06's band edges", "program": "VASP 6.6.1, with our DFT code for the band edges and the permittivity, and pydefect 0.10.1 for the correction", "known_error": "Twenty-four acceptors' levels were 0.26 eV from measured ones on average, and mostly too deep; formation energies were 0.5 eV off for Schottky and Frenkel pairs, nearly all in halides, and a like calculation of neutral oxygen vacancies was 0.8 eV off."}, "notes": ["Charges from +1 to −1 were calculated, in a supercell of 48 atoms whose images lie 11.0 Å apart. There, at one mean-value k-point, away from Γ, VASP relaxed seven defect structures with PBEsol, and then, with r²SCAN+rVV10, the best at each charge that the defect held. A relaxation stops, often at its first step in the second functional, once it is predicted to gain under 4 meV more in the first or 8 meV in the second, and that gain is counted. One that runs out of steps may have up to 50 meV left. The size correction (after Kumagai and Oba) uses a static permittivity of 9.6 to 9.8 by axis.", "Only the nearest neighbours are listed, so longer bonds may be left out.", "The remaining notes are on the crystal's structure and ground state.", "The gap in r²SCAN+rVV10 is typically 20 to 30% too narrow, by our tests."], "structure": {"cell": {"a": 4.125, "c": 5.939}, "sites": [["Cd", "1a", 0, 0, 0], ["Zn", "1c", 0.5, 0.5, 0.5], ["Se", "2g", 0, 0.5, 0.2739]], "relaxed_in": "r²SCAN+rVV10", "starting_structure": "a calculated one from the Materials Project"}, "values": {"host_band_gap_eV": 1.84, "stable_charges": [0, -1], "transition_levels": [{"charges": "0/-1", "above_valence_band_eV": 0.08, "below_conduction_band_eV": 1.76, "kind": "shallow acceptor"}], "formation_energy_with_fermi_level_at_valence_band_top_eV": {"+1": 1.53, "0": 0.97, "-1": 1.06}, "formation_energy_with_fermi_level_in_mid_gap_eV": 0.14, "growth_for_these_energies": {"favours_the_defect": "most", "chemical_potentials_from_elements_at_0_K_eV": {"Li": -2.13, "Zn": -1.66}, "in_equilibrium_with": ["the phases into which the crystal would decompose, in its place", "elemental Se", "solid CdSe from the Materials Project", "solid Li₂Se from the Materials Project"]}}, "ground_state": {"method": "r²SCAN+rVV10", "program": "our DFT code", "energy_above_hull_meV_per_atom": 14, "magnetic_order": "none"}, "notes_on_the_results": {"notes": ["Aligned by the mean electrostatic potential, HSE06's valence-band top lies 0.29 eV below r²SCAN+rVV10's, and its conduction-band bottom 0.26 eV above r²SCAN+rVV10's, whose gap is 1.29 eV with the supercell's settings. Unless it is said below, a deep level stays put while those edges move, so its depth changes by that edge's shift.", "The level (0/−1) is shallow: no deeper state of its hole was found by a search that began in PBEsol, and a hydrogen-like model with a calculated band mass of 0.58 free-electron masses binds it by roughly 0.083 eV. No positive state was found to be stable in the gap (though the crossing (+1/−1) lies only 0.24 eV inside the valence band).", "At a charge of −1, it has 4 Se at 2.48 to 2.51 Å, where Zn had 4 Se at 2.46 Å.", "At a charge of +1 it or the atoms near it can rearrange, but the best such structure that was found misses being stable by 0.55 eV where it comes nearest: it has 4 Se at 2.37 to 2.52 Å, where Zn had 4 Se at 2.46 Å, and lies 0.6 Å off the site, and 2 Se atoms have moved 0.8 Å off their sites.", "These energies put the crystal 14 meV per atom above its competing phases of other formulas, which is within the functional's error, so it is taken as level with them, which narrows the chemical potentials' range or fixes them.", "With the Fermi level less than 0.78 eV below the conduction-band bottom its energy is below zero, so it would form until it had pushed the Fermi level back.", "The remaining notes are on the crystal's structure and ground state.", "Another structure of this formula, one built by analogy in space group I-42d, lies 10 meV per atom below the crystal."]}, "run_times": {"this_property": ["Our DFT code, r²SCAN single point, 2 runs (4 atoms): 8 s (96 k-points) and 8 s (392 k-points) on 4 vCPUs (AMD EPYC).", "Our DFT code, r²SCAN single point with band energies, 3 runs (4 atoms): from 6 s (96 k-points, bands at 3 k-points) to 13 s (245 k-points, bands at 4 k-points) on 4 vCPUs, summing to 28 s.", "Our DFT code, HSE06 single point (4 atoms, 245 k-points): 20 s on 16 vCPUs (AMD EPYC).", "Our DFT code, r²SCAN DFPT Γ-point phonons, permittivity and Born charges with their ground state (4 atoms, 216 k-points, 1,000-point k-mesh for the density and further k-points of its own for the field's response): 3.3 min on 4 vCPUs (Intel Xeon).", "pydefect, finite-size charge corrections, 7 runs: 2 to 3 s each on 4 vCPUs (AMD EPYC), summing to 15 s.", "Its runs, timed or not, include those on the perfect crystal, and any on an element, but not those behind its hull of competing phases."]}}